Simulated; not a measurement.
{"material": "amorphous Al₅₀Si₅₀ oxide", "family": "silicate glasses and oxynitrides", "design": {"base": "Si", "second": "Al", "second_percent": 50, "third": null, "third_percent": 0, "fourth": null, "fourth_percent": 0, "nitrogen": 0}, "nominal_atomic_percent": {"Al": 18.18, "O": 63.64, "Si": 18.18}, "method": "One cell of this glass, which learned potentials quenched from the melt and DFT then relaxed. One cell's values scatter about the glass's. Springs kept the hot anions from pairing. So fast a quench leaves more disorder than a real glass has, and the composition may really crystallise or unmix. VASP then calculated the cells in r²SCAN+rVV10 at one k-point, without spin. A cell counts as relaxed if no force is over 0.15 eV/Å. A learned potential proposes how the ions follow a strain or a field, and directions in which it slides are pinned. That can leave one cell's modulus a fifth too high. The moduli are Voigt's averages, an upper bound. Neighbours are counted within 1.32 times the cation's usual distance to its three nearest anions, and their means are over the cations. The mean bond length averages each kind of bond's median. The formation energy is from the elements' crystals and molecules, whose runs had their own cutoff and k-meshes, with no correction. The electrons' responses are plain r²SCAN's. The spectrum is of independent electrons on a finer mesh, with the empty bands raised by HSE06's shift. Tauc's line is fitted where α is 30,000 to 200,000 per cm, and no gap is given where it ends well below the cells' lowest transitions. The index is at 633 nm, from ε∞ in a finite field, with that spectrum's dispersion.", "check_against_measurements": {"summary": "Against measurements on dense films and bulk glasses of oxides and oxynitrides, this method's mean error, and its root-mean-square error in a change, were: density 1% low and 5% (45 cases); Young's modulus 18% low and 21% (29 cases); index 1% high and 3% (34 cases); dielectric constant κ 3% low and 37% (76 cases); Tauc gap 13% low and 23% (31 cases, and 1 with no value). Over amorphous materials of all sorts, they were 1% high and 2% for 50 bond lengths, and 1% high and 13% for 53 coordination numbers. No formation energy or thermal conductivity was compared.", "properties": {"density": {"bar": "met", "least_change_taken_as_resolved": "12%"}, "Young's modulus": {"bar": "missed, with an error in a change of 21% (23% among films), against a bar of 11% and 64% for predicting no change", "least_change_taken_as_resolved": "26%"}, "refractive index": {"bar": "missed, with an error in a change of 4.1% among films, against a bar of 3.5% and 19% for predicting no change", "least_change_taken_as_resolved": "7%"}, "dielectric constant κ": {"bar": "missed, with an error in a change of 37% (45% among films), against a bar of 15% and 90% for predicting no change", "least_change_taken_as_resolved": "45%"}, "Tauc gap": {"bar": "missed, with an error in a change of 23%, against a bar of 9% and 39% for predicting no change", "least_change_taken_as_resolved": "26%"}, "mean bond length": {"bar": "missed, with an error in a change of 2.7% among films, against a bar of 2% and 22% for predicting no change", "least_change_taken_as_resolved": "4%"}, "mean coordination number": {"bar": "missed, with an error in a change of 13% (15% among films), against a bar of 10% and 69% for predicting no change", "least_change_taken_as_resolved": "17%"}}}, "atoms_in_the_cell": {"Al": 18, "O": 63, "Si": 18}, "density_g_per_cm3": 2.616, "youngs_modulus_gpa": 87.491, "mean_coordination": 4.139, "mean_bond_length_angstrom": 1.712, "formation_energy_ev_per_atom": -3.031, "static_dielectric_constant": 5.885, "refractive_index": 1.562, "tauc_gap_ev": 6.055, "bulk_modulus_gpa": 61.807, "shear_modulus_gpa": 34.607, "electronic_dielectric_constant": 2.408, "hse06_gap_between_levels_at_gamma_ev": 5.154, "failures": [], "structure_from_the_learned_potential": {"cubic_cell_side_angstrom": 10.85, "positions_angstrom": {"Al": [[2.222, 0.766, 5.184], [10.121, 3.681, 8.485], [3.888, 7.675, 3.229], [0.357, 0.786, 2.781], [3.266, 1.689, 0.582], [2.06, 6.284, 4.131], [8.783, 4.17, 0.278], [0.763, 0.848, 8.146], [8.249, 9.507, 5.796], [7.064, 3.296, 9.373], [3.632, 6.146, 10.26], [9.074, 3.183, 3.457], [1.273, 3.542, 3.819], [7.42, 9.603, 0.371], [2.7, 4.656, 1.647], [4.048, 10.194, 1.53], [4.17, 2.493, 3.201], [1.037, 10.269, 0.018]], "O": [[3.228, 6.136, 2.76], [3.821, 7.872, 10.431], [10.234, 5.603, 0.337], [10.084, 8.3, 7.818], [0.132, 10.265, 9.251], [5.913, 8.305, 8.925], [7.549, 8.206, 1.335], [5.854, 4.016, 8.474], [0.722, 10.074, 3.285], [6.439, 5.887, 1.899], [10.231, 4.127, 6.879], [3.031, 9.031, 2.459], [9.72, 6.922, 2.612], [4.435, 1.7, 10.125], [4.396, 5.001, 0.583], [1.423, 4.913, 5.008], [2.064, 5.741, 0.208], [7.18, 8.491, 6.65], [5.416, 8.229, 2.794], [9.069, 4.412, 2.112], [2.939, 3.72, 3.243], [2.079, 1.117, 9.217], [3.95, 1.544, 7.474], [0.839, 4.873, 2.446], [0.418, 6.412, 6.484], [10.43, 3.599, 4.43], [2.363, 3.059, 0.92], [3.748, 1.897, 4.931], [6.041, 1.98, 6.031], [7.614, 0.063, 5.024], [0.011, 0.553, 0.97], [5.738, 6.29, 7.091], [4.148, 1.034, 2.147], [5.461, 9.774, 0.305], [4.534, 8.616, 6.772], [4.328, 4.038, 6.461], [0.841, 6.865, 9.125], [1.398, 1.7, 3.82], [5.425, 3.426, 2.415], [9.272, 2.514, 0.252], [7.496, 7.194, 3.853], [8.947, 10.532, 7.546], [2.943, 10.036, 5.242], [1.149, 0.876, 6.51], [3.23, 7.443, 4.928], [4.024, 10.183, 8.961], [8.545, 2.005, 6.439], [9.475, 5.841, 4.897], [10.135, 1.851, 8.445], [0.865, 8.793, 0.945], [9.398, 8.59, 4.872], [6.932, 3.952, 0.262], [0.614, 4.214, 9.399], [8.486, 9.328, 9.847], [9.648, 1.647, 2.69], [1.11, 7.539, 3.419], [8.644, 4.202, 9.319], [7.598, 2.639, 4.084], [3.747, 5.608, 8.632], [8.088, 0.219, 1.017], [1.893, 8.402, 7.144], [2.66, 10.797, 0.533], [7.51, 1.659, 8.888]], "Si": [[7.432, 1.632, 5.307], [0.743, 5.605, 10.128], [4.545, 2.438, 6.284], [3.098, 8.678, 6.063], [0.633, 7.468, 7.618], [9.316, 1.196, 1.1], [9.088, 7.204, 4.131], [6.752, 7.388, 2.436], [10.681, 5.04, 5.676], [10.283, 5.561, 2.017], [9.572, 9.5, 8.735], [4.901, 5.014, 7.682], [5.875, 7.896, 7.318], [4.759, 9.012, 9.809], [1.318, 8.815, 2.496], [3.68, 0.932, 8.933], [5.781, 4.535, 1.334], [8.675, 1.31, 7.862]]}}, "structure_relaxed_by_dft": {"cubic_cell_side_angstrom": 10.826, "positions_angstrom": {"Al": [[2.218, 0.776, 5.179], [10.099, 3.671, 8.473], [3.888, 7.65, 3.22], [0.33, 0.757, 2.797], [3.233, 1.672, 0.569], [2.079, 6.261, 4.176], [8.764, 4.163, 0.272], [0.774, 0.864, 8.151], [8.249, 9.512, 5.803], [7.035, 3.283, 9.354], [3.619, 6.139, 10.252], [9.045, 3.184, 3.452], [1.263, 3.518, 3.797], [7.395, 9.589, 0.356], [2.689, 4.644, 1.652], [4.03, 10.155, 1.533], [4.161, 2.472, 3.188], [1.018, 10.206, 0.04]], "O": [[3.214, 6.112, 2.772], [3.789, 7.867, 10.429], [10.209, 5.584, 0.328], [10.094, 8.286, 7.789], [0.143, 10.249, 9.236], [5.893, 8.262, 8.921], [7.548, 8.181, 1.302], [5.835, 4.019, 8.455], [0.695, 10.024, 3.297], [6.442, 5.87, 1.918], [10.204, 4.181, 6.89], [3.007, 8.996, 2.462], [9.699, 6.926, 2.592], [4.444, 1.684, 10.122], [4.389, 5.006, 0.592], [1.439, 4.864, 5.004], [2.055, 5.736, 0.221], [7.214, 8.47, 6.669], [5.402, 8.229, 2.753], [9.042, 4.405, 2.108], [2.926, 3.692, 3.225], [2.094, 1.148, 9.205], [3.963, 1.544, 7.455], [0.826, 4.842, 2.436], [0.474, 6.432, 6.41], [10.397, 3.599, 4.432], [2.353, 3.061, 0.894], [3.733, 1.894, 4.916], [6.03, 2.024, 6.019], [7.565, 0.063, 5.016], [10.82, 0.517, 0.986], [5.724, 6.285, 7.065], [4.116, 1.019, 2.143], [5.448, 9.753, 0.305], [4.571, 8.638, 6.742], [4.285, 4.05, 6.447], [0.846, 6.826, 9.084], [1.377, 1.684, 3.818], [5.418, 3.407, 2.414], [9.272, 2.512, 0.252], [7.487, 7.223, 3.845], [8.943, 10.508, 7.503], [2.932, 10.025, 5.227], [1.16, 0.896, 6.515], [3.256, 7.431, 4.932], [4.018, 10.161, 8.934], [8.538, 2.004, 6.404], [9.464, 5.847, 4.873], [10.111, 1.848, 8.422], [0.842, 8.73, 0.961], [9.402, 8.603, 4.87], [6.914, 3.944, 0.26], [0.62, 4.179, 9.394], [8.468, 9.321, 9.811], [9.618, 1.646, 2.693], [1.104, 7.494, 3.458], [8.617, 4.178, 9.293], [7.561, 2.649, 4.062], [3.731, 5.617, 8.618], [8.046, 0.228, 1.017], [1.939, 8.392, 7.158], [2.64, 10.749, 0.527], [7.483, 1.649, 8.85]], "Si": [[7.403, 1.64, 5.286], [0.746, 5.58, 10.104], [4.526, 2.453, 6.266], [3.124, 8.676, 6.055], [0.665, 7.455, 7.583], [9.288, 1.194, 1.1], [9.084, 7.221, 4.12], [6.749, 7.384, 2.419], [10.667, 5.033, 5.649], [10.256, 5.553, 2.011], [9.563, 9.48, 8.704], [4.881, 5.016, 7.661], [5.888, 7.886, 7.306], [4.74, 8.992, 9.791], [1.302, 8.764, 2.515], [3.691, 0.938, 8.914], [5.772, 4.525, 1.339], [8.656, 1.309, 7.829]]}}, "run_times": ["melt and quench on the learned potential PET-MAD-S 1.6, 6 runs (99 atoms): 3,460 to 7,322 s each on 4 vCPUs (AMD EPYC, Intel Xeon).", "r²SCAN+rVV10 relaxation in VASP, 6 runs (99 atoms): 212 to 810 s each on 16 vCPUs (AMD EPYC, Intel Xeon).", "r²SCAN response to a field in VASP, 4 runs (99 atoms): 563 to 975 s each on 16 vCPUs (AMD EPYC, Intel Xeon).", "r²SCAN+rVV10 force constants in VASP, 4 runs (99 atoms): 363 to 552 s each on 16 vCPUs (AMD EPYC, Intel Xeon).", "r²SCAN+rVV10 elastic constants in VASP, 6 runs (99 atoms): 612 to 950 s each on 16 vCPUs (AMD EPYC, Intel Xeon).", "HSE06 levels in VASP, 4 runs (99 atoms): 80 to 132 s each on 16 vCPUs (AMD EPYC, Intel Xeon).", "r²SCAN optical spectrum in VASP, 4 runs (99 atoms): 340 to 632 s each on 16 vCPUs (AMD EPYC, Intel Xeon)."]}